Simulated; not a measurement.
{"guest": "O", "face": "Cu(111)", "about": "O in place of Cu, from the face inwards. That bears on whether it gathers at the face of a growing film of Cu, or is buried in it.", "method": "Plane-wave PAW DFT in VASP 6.6.1, with its usual datasets at 450 eV. rev-vdW-DF2 made the structures, from the proposals of the learned potential PET-MAD. RPBE, BEEF-vdW and r²SCAN+rVV10 are single points on those, with all lengths scaled to each one's own lattice. The face is an ideal one, in a small cell with no other defect, and energies are electronic unless they say otherwise. The slab is Cu54, 10.4 Å thick with its lowest 18 atoms held, in a cell of 0.51 nm² by 23.9 Å. Its k-mesh is 3×3 for structures and 7×7 for energies, which are extrapolated from a Gaussian smearing of 0.2 eV, and have a dipole correction. The slab's runs have no spin, and each state was tested for a magnet from one start in rev-vdW-DF2. Against rev-vdW-DF2's, lengths are +2.0% in RPBE, +1.6% in BEEF-vdW, -1.0% in r²SCAN+rVV10. The guest is counted from H2O less H2, in the gas, and the atom that it replaces from solid Cu.", "search": "One Cu atom was replaced in each of 3 of its planes. At each site, PET-MAD relaxed 32 starts up to 1.5 Å off the site, and DFT the lowest one or two that stayed within 2.4 Å of it and left the other atoms on theirs. Any structure in which whole planes of the film had slid was set aside, even if lower, since these values are for the unfaulted film. The guest may be lower between the atoms, on top of the face, or where a neighbour has filled the site, none of which is sought here, and nor is any barrier.", "known_errors": ["Our check against measurements, mostly quoted ones, had only lone atoms in pure metals, with no halogen and only two on a lattice site. It added the interstitials' zero-point energies. For the deepest H's energy against the enthalpy of solution in the bulk, in 14 cases (H), rev-vdW-DF2 was off by a mean 0.11 eV (24% of their mean size), and by 21% in the changes between them, which met our mark. The first figure is 42% in RPBE, 52% in BEEF-vdW and 23% in r²SCAN+rVV10. For the face's state against the deepest, beside the enthalpy of segregation, in 15 cases (C, S, Si and H), rev-vdW-DF2 was off by a mean 0.29 eV (23% of their mean size), and by 56% in the changes between them, which missed our mark. The first figure is 25% in RPBE, 25% in BEEF-vdW and 30% in r²SCAN+rVV10. Those on a lattice site were off by 0.70 eV (50%) and 0.75 eV (79%), against measurements that we had marked beforehand as weak.", "In random samples, the differences between a case's states and tops moved by a mean 0.01 eV (1% of their mean size) and at most 0.10 eV, in 174 cases, with two more k-points each way in rev-vdW-DF2. Lone atoms' formation energies then moved by a mean 0.01 eV (1% of their mean size) and at most 0.14 eV, in 171 cases. The Bader charges' grid wasn't tested.", "Our DFT code, a second code with its own datasets, differed on the energies between states and tops by a mean 0.02 eV (1% of their mean size) and at most 0.14 eV, in 122 cases, and in r²SCAN+rVV10 by a mean 0.02 eV (1% of their mean size) and at most 0.15 eV, in 122 cases. It didn't repeat the formation energies.", "On lattice sites, a larger slab moved those differences in rev-vdW-DF2 by a mean 0.11 eV (13% of their mean size) and at most 0.53 eV, in 18 cases, and the formation energies by a mean 0.09 eV (5% of their mean size) and at most 0.59 eV, in 20 cases.", "Between the atoms, a larger slab moved those differences in rev-vdW-DF2 by a mean 0.08 eV (4% of their mean size) and at most 0.37 eV, in 9 cases, and the formation energies by a mean 0.05 eV (4% of their mean size) and at most 0.20 eV, in 9 cases.", "With three times the starts, on the same potential, 1 of 119 states and 1 of 15 tops were new or over 0.05 eV lower."], "sites": [{"site_under_the_outermost_atoms_Å": 0.0, "the_guest_lies": "beside or over the vacancy, rather than in it", "formation_energy_eV": {"rev-vdW-DF2": 1.62, "RPBE": 1.97, "BEEF-vdW": 1.67, "r²SCAN+rVV10": 1.65, "range": "0.35 eV, 20% of their mean size", "signs": "agree"}, "energy_over_that_at_4.1_Å_eV": {"rev-vdW-DF2": -0.92, "RPBE": -0.92, "BEEF-vdW": -0.88, "r²SCAN+rVV10": -1.01, "range": "0.13 eV, 14% of their mean size", "signs": "agree"}, "in_rev-vdW-DF2": {"move_off_the_site_Å": 1.0, "height_over_the_clean_face's_outermost_atoms_Å": 0.11, "nearest_neighbours_Å": {"Cu": [1.89, 2.01, 2.06, 2.18]}, "bader_charge_e": -0.97, "largest_move_of_a_film_atom_Å": 0.34, "it_and_its_neighbours_Å": "O 0.00 0.00 0.11; Cu 1.89 -0.08 0.10; Cu 0.23 2.00 0.07; Cu 0.21 -2.05 -0.01; Cu 0.27 0.54 -1.99"}}, {"site_under_the_outermost_atoms_Å": 2.1, "the_guest_lies": "beside or over the vacancy, rather than in it", "formation_energy_eV": {"rev-vdW-DF2": 2.47, "RPBE": 2.84, "BEEF-vdW": 2.48, "r²SCAN+rVV10": 2.57, "range": "0.37 eV, 14% of their mean size", "signs": "agree"}, "energy_over_that_at_4.1_Å_eV": {"rev-vdW-DF2": -0.07, "RPBE": -0.05, "BEEF-vdW": -0.06, "r²SCAN+rVV10": -0.09, "range": "0.04 eV, of values near zero", "signs": "agree"}, "in_rev-vdW-DF2": {"move_off_the_site_Å": 0.87, "height_over_the_clean_face's_outermost_atoms_Å": -2.61, "nearest_neighbours_Å": {"Cu": [2.04, 2.04, 2.06, 2.06]}, "bader_charge_e": -0.97, "largest_move_of_a_film_atom_Å": 0.08, "it_and_its_neighbours_Å": "O 0.00 0.00 -2.61; Cu -1.30 0.07 -4.18; Cu 1.30 0.07 -4.18; Cu -1.28 1.52 -2.05; Cu 1.28 1.52 -2.05"}}, {"site_under_the_outermost_atoms_Å": 4.1, "the_guest_lies": "beside or over the vacancy, rather than in it", "formation_energy_eV": {"rev-vdW-DF2": 2.54, "RPBE": 2.89, "BEEF-vdW": 2.54, "r²SCAN+rVV10": 2.67, "range": "0.35 eV, 13% of their mean size", "signs": "agree"}, "in_rev-vdW-DF2": {"move_off_the_site_Å": 0.92, "height_over_the_clean_face's_outermost_atoms_Å": -4.75, "nearest_neighbours_Å": {"Cu": [2.01, 2.01, 2.07, 2.07]}, "bader_charge_e": -0.97, "largest_move_of_a_film_atom_Å": 0.06, "it_and_its_neighbours_Å": "O 0.00 0.00 -4.75; Cu -0.70 1.12 -6.27; Cu 0.62 -1.17 -6.27; Cu -1.94 0.37 -4.14; Cu -0.65 -1.87 -4.14"}}], "run_times": ["rev-vdW-DF2 single points on a crystal at several volumes in VASP (1 atoms): 406 s on 16 vCPUs (AMD EPYC).", "RPBE single points on a crystal at several volumes in VASP (1 atoms): 24 s on 16 vCPUs (AMD EPYC).", "BEEF-vdW single points on a crystal at several volumes in VASP (1 atoms): 333 s on 16 vCPUs (AMD EPYC).", "r²SCAN+rVV10 single points on a crystal at several volumes in VASP (1 atoms): 81 s on 16 vCPUs (AMD EPYC).", "a search with the learned potential PET-MAD, 4 runs (54 atoms): 42 to 71 s each on 16 vCPUs (AMD EPYC, Intel Xeon).", "rev-vdW-DF2 relaxation of a slab in VASP, with the learned potential PET-MAD choosing the steps, 8 runs (54 atoms): 473 to 1,145 s each on 16 vCPUs (AMD EPYC).", "rev-vdW-DF2 single point on a slab in VASP, with Bader's charges by critic2, 6 runs (54 atoms): 702 to 1,557 s each on 16 vCPUs (AMD EPYC).", "RPBE, BEEF-vdW and r²SCAN+rVV10 single points on a slab in VASP, 4 runs (54 atoms): 5,744 to 7,271 s each on 16 vCPUs (AMD EPYC).", "rev-vdW-DF2 test for spin in VASP, 4 runs (54 atoms): 940 to 1,474 s each on 16 vCPUs (AMD EPYC, Intel Xeon).", "rev-vdW-DF2 relaxation of a molecule, and its single points in four functionals, in VASP, 2 runs (2 to 3 atoms): 132 to 209 s each on 16 vCPUs (AMD EPYC)."]}